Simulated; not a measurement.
{"formula": "Ba3NiRu2O9", "space_group": "P-3m1", "property": "effective masses", "method": {"name": "r²SCAN+U without spin–orbit coupling or phonons, as the bare bands' conductivity masses, averaged over each edge's carriers at 300 K", "program": "The DFT code and BoltzTraP2 26.3.1"}, "notes": ["A carrier's mass is the harmonic mean over directions.", "The distance to the next band is the least at one k-point, among the states within 0.1 eV of the edge.", "The moments are held in their order, which a real crystal may have lost at 300 K. Another order, even of nearly the same energy, can halve or double a heavy mass.", "Values are capped at 50 mₑ. A heavier mass is only rough, and the interpolation's noise can make it far too light.", "These masses can depend strongly on the U, and with the same U two codes differed by a quarter in one of our tests. Real carriers in such a crystal may hop as small polarons, which are left out.", "The remaining notes are on the crystal's structure and ground state.", "r²SCAN+U can choose the wrong magnetic order, or give one to a crystal that really has none."], "caution": "Some of these results are doubtful; see the notes after them.", "structure": {"cell": {"a": 5.678, "c": 6.966}, "sites": [["Ba", "1a", 0, 0, 0], ["Ba", "2d", "1/3", "2/3", 0.3369], ["Ni", "1b", 0, 0, 0.5], ["Ru", "2d", "1/3", "2/3", 0.83], ["O", "3e", 0.5, 0, 0], ["O", "6i", 0.1726, 0.8274, 0.6749]], "relaxed_in": "r²SCAN+U (U = 2.4 eV on Ni)", "starting_structure": "a calculated one from the Alexandria database"}, "values": {"electron_mass_mₑ": 4.4, "electron_masses_by_direction_mₑ": {"in the ab plane": 3.0, "along c": "over 50"}, "electron_density_of_states_mass_mₑ": 8.6, "effective_density_of_conduction_states_at_300_K_per_cm3": 6.3e+20, "distance_to_the_next_conduction_band_of_its_spin_eV": 0.03, "hole_mass_mₑ": 4.9, "hole_masses_by_direction_mₑ": {"in the ab plane": 3.4, "along c": 30}, "hole_density_of_states_mass_mₑ": 11, "effective_density_of_valence_states_at_300_K_per_cm3": 9.6e+20, "distance_to_the_next_valence_band_of_its_spin_eV": 0.0}, "ground_state": {"method": "r²SCAN+U", "program": "dft", "energy_above_hull_meV_per_atom": 11, "magnetic_order": "antiferromagnetic"}, "notes_on_the_results": {"notes": ["Electrons: 2.97 mₑ in the ab plane and 280 along c, with a harmonic mean of 4.44. Their density-of-states mass, with all bands and valleys, is 8.62 mₑ. At the edge's own wavevector, the next band of its spin lies 0.16 eV higher. Among the states within 0.1 eV of the edge, that vertical distance falls to about 0.03 eV.", "The gap of these bands, 1.18 eV, is well under HSE06's, 2.47, but HSE06 can overstate the gaps of such compounds, so either may be the nearer.", "The magnetic cell is twice as large as the crystal's primitive cell. That folds the bands, so the next band can be the same one, brought from another wavevector.", "The remaining notes are on the crystal's structure and ground state.", "The crystal lies 11 meV per atom above another structure of this formula, one from the Materials Project in space group P6_3/mmc.", "The crystal has moments on Ru, which has no U, and in our tests on such compounds the gap in r²SCAN+U was typically a third of HSE06's.", "The ground state leaves out spin–orbit coupling, which is strong on Ru, and can change or remove the moments, and with them the order and any gap."], "on_the_method": {"known_error": "We have no test on magnets or on bands as narrow as its electrons' and holes', whose masses depend strongly on the functional and the U, and whose real carriers often hop as small polarons."}}, "run_times": {"this_property": ["r²SCAN+U single point with band energies, 5 runs (30 atoms, 144 k-points, spin-polarised): from 29 s (bands at 19 k-points) to 3.1 min (bands at 320 k-points) on 16 vCPUs (AMD EPYC), summing to 9.6 min.", "BoltzTraP2, band interpolation and Boltzmann transport (30 atoms, 24 bands, 380 irreducible k-points): 8 s on 4 vCPUs (Intel Xeon).", "Together these used 2.6 vCPU-hours."]}}